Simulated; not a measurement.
{"formula": "Cs3CaGe2Cl9", "space_group": "P-3m1", "property": "band gap", "method": {"name": "HSE06, without phonons or spin–orbit coupling, but for the values that name the coupling", "program": "dft", "known_error": "In our tests on 31 oxides and halides of Zn, Cd, Ga, In, Ge, Sn or Sb, HSE06's gap was nearly always narrower than the measured one, by 0.55 eV on average."}, "structure": {"cell": {"a": 7.484, "c": 9.166}, "sites": [["Cs", "1a", 0, 0, 0], ["Cs", "2d", "1/3", "2/3", 0.3319], ["Ca", "1b", 0, 0, 0.5], ["Ge", "2d", "1/3", "2/3", 0.8378], ["Cl", "3e", 0.5, 0, 0], ["Cl", "6i", 0.1689, 0.8311, 0.6695]], "relaxed_in": "r²SCAN+rVV10", "starting_structure": "a calculated one from the Alexandria database"}, "values": {"band_gap_eV": 3.31, "gap_type": "direct", "valence_top_at": "Γ", "conduction_bottom_at": "Γ", "least_direct_gap_eV": 3.31, "band_gap_with_spin_orbit_eV": 3.26}, "ground_state": {"method": "r²SCAN+rVV10", "program": "dft", "energy_above_hull_meV_per_atom": 28, "band_gap_eV": 2.79, "magnetic_order": "none"}, "notes_on_the_results": {"notes": ["The gap with spin–orbit coupling is HSE06's, less the 0.05 eV that the coupling takes from the gap in r²SCAN on this structure."]}, "run_times": {"this_property": ["HSE06 single point with band energies (15 atoms, 18 k-points, bands at 1 k-point): 18 s on 16 vCPUs (Intel Xeon).", "r²SCAN single point, 2 runs (15 atoms): 10 s (18 k-points) and 22 s (100 k-points) on 4 vCPUs (Intel Xeon).", "r²SCAN single point with band energies, 2 runs (15 atoms, 18 k-points): 13 s (bands at 3 k-points) and 24 s (bands at 24 k-points) on 4 vCPUs (Intel Xeon).", "r²SCAN+SOC single point with band energies (15 atoms, 18 k-points, with a search for the band edges over many further k-points): 16 s on 16 vCPUs (Intel Xeon).", "Together these used 14 vCPU-minutes.", "Of these, the runs added for a study of the band edges with spin–orbit coupling (methods run: r²SCAN, r²SCAN+SOC) used 8.9 vCPU-minutes.", "A calculation may also rest on runs that weren't added for it."]}}